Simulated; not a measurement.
{"formula": "Rb3CuCl5", "space_group": "Ibam", "property": "band gap", "method": {"name": "HSE06, without phonons or spin–orbit coupling", "program": "dft", "known_error": "In our tests on 44 magnetic insulators of 3d metals, HSE06 missed the measured gap, mostly an edge of absorption, by 0.7 eV on average, and was usually too wide."}, "notes": ["The least direct gap is taken within one spin.", "HSE06's band edges were sought on its k-mesh, at points where the ground state's bands lie at or near their edges, and where its own levels pointed to a narrower gap. So a place that symmetry doesn't fix is usually taken from those bands, and is only rough.", "Coordinates of k are in the reciprocal axes of the conventional cell.", "The remaining notes are on the crystal's structure and ground state.", "r²SCAN+rVV10 can choose the wrong magnetic order, or give one to a crystal that really has none."], "caution": "The crystal's structure or ground state is in some doubt; see the notes after the results.", "values": {"band_gap_eV": 2.27, "gap_type": "indirect, but nearly direct", "valence_top_at": "Γ", "conduction_bottom_at": "near k = (0.39, 0, 0)", "least_direct_gap_eV": 2.3, "least_direct_gap_at": "Γ", "sizes_of_the_largest_moments_within_atomic_spheres_μB": {"Cu": 0.69}}, "structure": {"cell": {"a": 8.484, "b": 8.733, "c": 14.273}, "sites": [["Rb", "4a", 0, 0, 0.25], ["Rb", "8j", 0.1649, 0.3407, 0], ["Cu", "4b", 0.5, 0, 0.25], ["Cl", "4c", 0, 0, 0], ["Cl", "16k", 0.1254, 0.3432, 0.3484]], "relaxed_in": "r²SCAN+rVV10", "starting_structure": "a calculated one from the Alexandria database"}, "ground_state": {"method": "r²SCAN+rVV10", "program": "dft", "energy_above_hull_meV_per_atom": 23, "band_gap_eV": 0.66, "magnetic_order": "ferromagnetic", "kind_of_order_is_decided_in_this_method": false}, "notes_on_the_results": {"notes": ["At their nearest, the two edges' k-points lie 0.29 Å⁻¹ apart.", "Both edges belong to the minority spin.", "The remaining notes are on the crystal's structure and ground state.", "The crystal's relaxation began in space group I4/mcm with 18 atoms in the primitive cell, and didn't keep that symmetry.", "The magnetic order is undecided, since the lowest states are too close to rank with confidence.", "The gap depends on the order: in r²SCAN+rVV10 and on the same k-points, another state, with opposed spins and no net moment, has a gap that is 0.06 eV wider."]}, "run_times": {"this_property": ["HSE06 single point with band energies (18 atoms, 16 k-points, bands at 4 k-points, spin-polarised): 62 s on 16 vCPUs (Intel Xeon)."]}}